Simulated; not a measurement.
{"material": "amorphous SiO₂/largely crystalline HfO₂ with an oxide layer of 50% Hg and 50% La", "family": "dipole layers between amorphous silica and largely crystalline hafnia", "design": {"dopant": "La", "codopant": "Hg", "share": 50}, "added_cations_1e14_per_cm2": {"Hg": 3.63, "La": 3.63}, "method": "Learned potentials made this structure. NEP89 quenched the two films, and PET-MAD relaxed them, and then, with every mass set to 25 u, melted the middle of the stack at 5000 K, held it at 3200 K for 4.5 ps, cooled it to 1400 K in 9 ps and then to 100 K, and relaxed it. r²SCAN at 500 eV (PAW, Γ point, dipole correction) then relaxed it for up to 12 steps, towards 0.12 eV/Å. Atoms tagged 0 stayed where the potentials put them, and those tagged 2 moved as one body. The undoped stacks' and crystalline oxides' values were calculated beforehand in the DFT code, with the same PAW files. A threshold shift is the vacuum step of a blank, which is the same stack with a layer of HfO₂, less this stack's.", "check_against_measurements": "This method missed its check: for six elements, differences between mean shifts were 0.32 V off, where 0.25 was allowed and predicting no change gives 0.44. That supports a large change's direction, and not its size. The other quantities are unchecked. No measured shift was compared for Hg.", "limits": "There is no silicon channel, gate metal or fixed charge, and the layer was put at the interface by hand. The potentials have no explicit long-range electrostatics. PET-MAD's energies favour large dipoles more than r²SCAN's do, so it probably exaggerates differences between layers. The slab's free faces can set its gap. The melt's height is fixed by an assumed volume for each oxide, which the added thickness mostly repeats.", "note": "This is one small glass. Its step scatters from glass to glass by 0.6 to 1.2 V, depending on the layer, so only the mean of many is a prediction. A state's shares are as the DFT code divides it among the atoms, and another division would give other shares.", "zero_of_the_shifts": "The blank only adds HfO₂ to HfO₂, which should shift nothing, yet its vacuum step lies 0.26 ± 0.05 V from that of the stack with no layer, for an unknown cause. So the zero of these shifts is unsure by about that much, and those from the blank were mostly more negative than the measured ones.", "r2SCAN": {"vacuum_step_hafnia_less_silica_eV": -0.274, "slab_gap_eV": 3.068, "highest_filled_state_shares": {"Si": 0.0, "O": 0.9, "Hf": 0.03, "La": 0.0, "Hg": 0.07}, "lowest_empty_state_shares": {"Si": 0.03, "O": 0.54, "Hf": 0.02, "La": 0.03, "Hg": 0.38}, "threshold_shift_V": -0.993, "largest_force_left_eV_per_angstrom": 0.169, "dopants": {"Hg": {"effective_coordination_number": 2.14, "oxygen_bond_angstrom": 2.047, "share_of_its_oxygens_on_Si": 0.29, "share_of_its_oxygens_on_Hf": 0.43}, "La": {"effective_coordination_number": 4.65, "oxygen_bond_angstrom": 2.385, "share_of_its_oxygens_on_Si": 0.44, "share_of_its_oxygens_on_Hf": 0.38}}, "Si_O_Si_bridges": 45, "oxygens_on_one_Si": 6, "O_O_bonds": 0}, "structure_from_the_learned_potentials": {"cell_angstrom": [10.5, 10.5, 29.0], "elements": "Si O Si O O O O O O Si O O Si O O O Si O O O Si O O O Si O O O O O Si O Si Si Si Si Si Si O O O O O Si Si O O O Si O O Si O Si Si O O Si O Si O O O O Si O O O O O Si O O O O Hf O O O O Hf O O Hf O Hf Hf O O O O O Hf O Hf O Hf O Hf Hf Hf O Hf O Hf O Hf O Hf O O Hf O O Hf O Hf O O O O O O Hf Hf Hf Hf O O O O Hf O O O O O O O O O Hf O O La O O Hg O Hg Hg O La O La O O La O Hg O O", "tags": "110101100111101110000000111110101111000111001001001010011001101110010001122221121222121211112112111212122211222112112211121112211222222211112212111111111111111111", "positions_angstrom": [[8.052, 4.4, 13.0], [8.856, 2.988, 12.597], [9.562, 9.841, 6.381], [10.386, 6.282, 10.179], [8.583, 8.67, 5.773], [8.024, 5.011, 14.471], [10.16, 1.432, 10.831], [3.155, 3.699, 7.936], [9.185, 4.072, 5.676], [3.816, 5.916, 11.322], [1.808, 0.262, 9.641], [9.02, 8.533, 10.029], [7.604, 7.832, 9.608], [2.905, 9.26, 7.669], [2.995, 8.702, 10.606], [5.689, 3.323, 9.921], [2.284, 9.279, 9.223], [1.441, 1.63, 7.372], [7.373, 2.01, 5.856], [2.531, 6.176, 7.386], [7.741, 3.559, 6.307], [5.068, 5.57, 7.666], [2.299, 7.861, 5.446], [6.284, 1.317, 8.127], [1.288, 1.464, 10.586], [1.521, 2.823, 9.713], [7.777, 6.215, 9.852], [4.134, 4.402, 11.797], [6.459, 0.572, 14.1], [8.574, 0.166, 7.398], [5.113, 0.696, 13.226], [7.752, 3.458, 7.963], [2.21, 8.137, 11.974], [6.845, 2.558, 9.04], [5.382, 3.396, 11.551], [9.024, 2.55, 11.008], [7.122, 0.737, 6.871], [2.515, 6.272, 5.769], [0.587, 4.054, 7.392], [2.49, 8.637, 13.449], [1.887, 1.335, 12.084], [4.919, 6.991, 11.852], [2.121, 0.061, 5.468], [1.067, 1.28, 5.803], [5.816, 8.359, 12.083], [4.037, 5.784, 5.292], [10.129, 0.573, 5.469], [1.01, 8.298, 9.112], [3.575, 5.255, 8.221], [0.416, 9.106, 6.893], [6.598, 4.124, 12.347], [7.108, 8.424, 6.472], [9.296, 3.949, 10.226], [5.492, 5.781, 6.106], [1.964, 9.177, 6.343], [5.061, 1.944, 12.169], [3.958, 0.733, 14.409], [1.657, 3.068, 8.108], [7.347, 8.009, 8.032], [9.047, 5.495, 10.561], [6.542, 8.498, 10.614], [6.373, 9.893, 6.313], [2.451, 6.485, 12.022], [3.566, 5.793, 9.734], [10.477, 7.892, 10.235], [0.985, 2.749, 5.094], [1.237, 5.369, 5.22], [7.74, 1.933, 10.256], [6.233, 7.219, 5.84], [6.572, 4.59, 5.78], [0.334, 4.105, 5.791], [5.002, 9.754, 12.394], [7.607, 7.817, 16.227], [2.408, 8.13, 22.086], [0.645, 3.197, 23.901], [4.157, 7.017, 22.372], [5.902, 5.61, 21.887], [0.631, 9.461, 20.118], [5.851, 1.465, 18.277], [7.661, 0.39, 23.837], [5.936, 0.069, 19.745], [4.153, 3.201, 23.899], [0.651, 0.388, 23.843], [4.15, 1.766, 22.374], [0.699, 1.49, 20.15], [0.657, 7.014, 22.379], [9.416, 5.321, 19.756], [7.649, 3.2, 23.897], [7.68, 4.206, 19.786], [5.776, 3.983, 18.106], [9.392, 1.499, 18.28], [7.577, 2.777, 16.344], [9.399, 4.349, 23.474], [0.876, 2.554, 16.291], [5.912, 5.378, 19.754], [2.395, 0.353, 21.889], [9.391, 0.114, 19.747], [4.306, 5.295, 15.164], [7.639, 2.671, 18.376], [2.399, 4.349, 23.474], [2.402, 0.082, 19.769], [5.901, 2.881, 22.079], [0.634, 8.04, 18.693], [4.149, 5.64, 23.84], [0.647, 1.763, 22.372], [4.163, 8.449, 23.901], [7.72, 7.986, 18.401], [0.668, 6.739, 20.255], [5.902, 4.35, 23.468], [7.656, 8.449, 23.898], [5.907, 8.133, 22.077], [4.077, 8.02, 18.399], [9.504, 4.003, 17.982], [9.4, 5.609, 21.893], [2.416, 5.343, 19.727], [4.158, 1.484, 20.284], [9.41, 9.602, 23.47], [9.41, 8.131, 22.085], [4.186, 4.216, 20.108], [0.651, 4.217, 19.881], [9.456, 6.692, 18.278], [0.662, 8.446, 23.906], [4.151, 8.083, 16.336], [4.158, 2.754, 18.712], [0.76, 2.689, 18.391], [7.652, 1.765, 22.368], [5.91, 9.599, 23.469], [7.643, 6.742, 20.17], [5.95, 9.222, 18.055], [5.904, 0.357, 21.887], [7.648, 5.642, 23.846], [7.657, 7.016, 22.373], [4.153, 0.39, 23.842], [2.398, 2.877, 22.089], [9.405, 0.356, 21.882], [2.393, 5.605, 21.891], [2.294, 9.172, 18.226], [7.659, 9.443, 19.902], [4.144, 6.748, 20.128], [4.177, 9.478, 19.881], [0.651, 5.638, 23.851], [2.408, 9.599, 23.474], [7.639, 1.469, 20.194], [9.399, 2.884, 22.08], [6.205, 5.216, 16.072], [0.301, 6.528, 15.122], [9.583, 10.15, 14.513], [0.542, 0.402, 13.314], [2.52, 3.925, 18.214], [8.633, 1.328, 15.375], [2.44, 1.751, 15.315], [2.312, 6.685, 18.175], [5.862, 9.416, 15.634], [6.759, 8.096, 13.382], [2.732, 6.814, 15.018], [5.932, 6.644, 18.17], [8.808, 5.626, 12.178], [8.912, 7.675, 14.293], [0.573, 8.35, 11.694], [10.164, 5.023, 16.309], [9.477, 9.188, 18.177], [2.539, 1.432, 18.27]]}, "structure_after_r2SCAN": {"cell_angstrom": [10.5, 10.5, 29.0], "elements": "Si O Si O O O O O O Si O O Si O O O Si O O O Si O O O Si O O O O O Si O Si Si Si Si Si Si O O O O O Si Si O O O Si O O Si O Si Si O O Si O Si O O O O Si O O O O O Si O O O O Hf O O O O Hf O O Hf O Hf Hf O O O O O Hf O Hf O Hf O Hf Hf Hf O Hf O Hf O Hf O Hf O O Hf O O Hf O Hf O O O O O O Hf Hf Hf Hf O O O O Hf O O O O O O O O O Hf O O La O O Hg O Hg Hg O La O La O O La O Hg O O", "tags": "110101100111101110000000111110101111000111001001001010011001101110010001122221121222121211112112111212122211222112112211121112211222222211112212111111111111111111", "positions_angstrom": [[8.238, 4.24, 12.776], [9.045, 2.861, 12.372], [9.562, 9.841, 6.381], [10.489, 6.228, 9.857], [8.583, 8.67, 5.773], [8.337, 4.872, 14.227], [10.356, 1.257, 10.663], [3.155, 3.699, 7.936], [9.185, 4.072, 5.676], [3.812, 5.69, 11.339], [2.217, 0.327, 9.685], [8.915, 8.303, 10.167], [7.594, 7.575, 9.54], [2.905, 9.26, 7.669], [2.926, 8.464, 10.541], [5.806, 3.31, 9.899], [2.318, 9.288, 9.24], [1.441, 1.63, 7.372], [7.373, 2.01, 5.856], [2.531, 6.176, 7.386], [7.741, 3.559, 6.307], [5.068, 5.57, 7.666], [2.299, 7.861, 5.446], [6.284, 1.317, 8.127], [1.491, 1.471, 10.563], [1.599, 2.851, 9.711], [7.907, 5.966, 9.539], [4.178, 4.176, 11.75], [6.907, 0.279, 13.614], [8.574, 0.166, 7.398], [5.461, 0.468, 12.973], [7.752, 3.458, 7.963], [2.2, 7.881, 11.93], [6.91, 2.518, 9.022], [5.488, 3.256, 11.512], [9.225, 2.392, 10.811], [7.122, 0.737, 6.871], [2.515, 6.272, 5.769], [0.587, 4.054, 7.392], [2.533, 8.457, 13.355], [2.058, 1.468, 12.067], [4.851, 6.764, 11.971], [2.121, 0.061, 5.468], [1.067, 1.28, 5.803], [5.855, 8.068, 11.997], [4.037, 5.784, 5.292], [10.129, 0.573, 5.469], [0.832, 8.645, 9.178], [3.575, 5.255, 8.221], [0.416, 9.106, 6.893], [6.698, 3.974, 12.333], [7.108, 8.424, 6.472], [9.534, 3.77, 9.983], [5.492, 5.781, 6.106], [1.964, 9.177, 6.343], [5.254, 1.735, 11.967], [4.481, 0.559, 14.287], [1.657, 3.068, 8.108], [7.347, 8.009, 8.032], [9.217, 5.315, 10.252], [6.393, 8.049, 10.463], [6.373, 9.893, 6.313], [2.42, 6.228, 11.995], [3.594, 5.709, 9.747], [10.445, 7.819, 10.194], [0.985, 2.749, 5.094], [1.237, 5.369, 5.22], [7.882, 1.83, 10.129], [6.233, 7.219, 5.84], [6.572, 4.59, 5.78], [0.334, 4.105, 5.791], [5.125, 9.514, 12.23], [8.009, 7.589, 15.809], [2.888, 7.69, 21.533], [1.125, 2.756, 23.348], [4.637, 6.576, 21.82], [6.382, 5.17, 21.334], [1.127, 9.04, 19.565], [6.313, 1.043, 17.699], [8.141, -0.05, 23.285], [6.399, -0.322, 19.216], [4.633, 2.76, 23.347], [1.131, -0.052, 23.291], [4.631, 1.325, 21.822], [1.175, 1.063, 19.609], [1.137, 6.573, 21.827], [9.869, 4.914, 19.219], [8.129, 2.759, 23.344], [8.126, 3.783, 19.283], [6.231, 3.604, 17.541], [9.861, 1.082, 17.747], [8.073, 2.396, 15.83], [9.879, 3.909, 22.922], [1.209, 2.306, 15.783], [6.392, 4.924, 19.232], [2.875, -0.087, 21.337], [9.871, -0.302, 19.202], [4.376, 4.803, 14.779], [8.097, 2.286, 17.842], [2.879, 3.908, 22.922], [2.876, -0.335, 19.208], [6.381, 2.441, 21.527], [1.107, 7.629, 18.146], [4.629, 5.2, 23.288], [1.127, 1.323, 21.82], [4.643, 8.008, 23.348], [8.204, 7.593, 17.906], [1.156, 6.312, 19.693], [6.382, 3.91, 22.916], [8.136, 8.009, 23.346], [6.387, 7.693, 21.525], [4.578, 7.598, 17.945], [9.928, 3.576, 17.525], [9.88, 5.169, 21.341], [2.876, 4.917, 19.177], [4.633, 1.066, 19.712], [9.89, 9.161, 22.917], [9.89, 7.691, 21.533], [4.654, 3.783, 19.563], [1.117, 3.797, 19.364], [9.92, 6.287, 17.739], [1.142, 8.006, 23.354], [4.782, 7.472, 15.858], [4.626, 2.347, 18.15], [1.186, 2.304, 17.9], [8.132, 1.325, 21.816], [6.39, 9.158, 22.917], [8.141, 6.309, 19.647], [6.365, 8.812, 17.619], [6.384, -0.084, 21.334], [8.128, 5.202, 23.294], [8.137, 6.576, 21.821], [4.634, -0.05, 23.29], [2.878, 2.437, 21.536], [9.885, -0.084, 21.33], [2.873, 5.165, 21.338], [2.799, 8.745, 17.659], [8.138, 9.042, 19.373], [4.584, 6.312, 19.592], [4.627, 9.059, 19.4], [1.131, 5.198, 23.298], [2.888, 9.159, 22.922], [8.1, 1.054, 19.636], [9.879, 2.443, 21.528], [6.319, 5.115, 15.576], [0.566, 6.2, 14.707], [10.011, 9.71, 14.243], [0.924, 0.181, 13.182], [2.978, 3.511, 17.683], [9.048, 0.873, 14.998], [2.887, 1.574, 14.984], [2.77, 6.258, 17.586], [6.257, 9.171, 15.272], [6.919, 7.8, 13.175], [2.936, 6.449, 14.849], [6.413, 6.259, 17.722], [8.92, 5.448, 11.86], [9.282, 7.408, 13.904], [0.545, 8.043, 11.699], [10.461, 4.542, 15.741], [9.966, 8.786, 17.651], [2.987, 1.023, 17.701]]}, "run_times": ["melt and quench of 2 cells with the learned potential PET-MAD, 64 runs (162 atoms): 2,483 to 5,645 s each on 4 vCPUs (AMD EPYC, Intel Xeon).", "r²SCAN relaxation, 117 runs (162 atoms): 129 to 1,489 s each on 16 vCPUs (AMD EPYC, Intel Xeon).", "HSE06 single point, 3 runs (162 atoms): 426 to 849 s each on 16 vCPUs (AMD EPYC, Intel Xeon)."]}